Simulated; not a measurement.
{"formula": "LiPtRhO4", "space_group": "Imma", "property": "spin–orbit splittings at the band edges", "method": {"name": "r²SCAN with spin–orbit coupling", "program": "dft", "known_error": "In our tests on 11 semiconductors with no atom heavier than tellurium, r²SCAN's split-off energies were typically 5% under the measured ones (in Carrier and Wei, arXiv:cond-mat/0403409), while its gaps are usually too narrow, and its spin splittings have had only one test against measurement (Sakano et al., arXiv:1205.3005)."}, "notes": ["The bands, and so the gap, were made self-consistent with spin–orbit coupling, with no atom moved.", "The crystal has an inversion, which with time reversal keeps every level twofold, so no band's spins are split.", "Coordinates of k are in the reciprocal axes of the conventional cell.", "The remaining notes are on the crystal's structure and ground state.", "In our tests on compounds of Rh, Ir, Pd, Pt or Au with oxygen or a halogen, the gap in r²SCAN was typically 30 to 50% narrower than HSE06's, which may itself be too wide."], "caution": "Some of these results are doubtful; see the notes after them.", "values": {"r²SCAN_gap_without_the_coupling_eV": 1.45, "r²SCAN_gap_with_the_coupling_eV": 1.5, "valence_top_at": "zone-boundary point k = (0, 0, 1)", "conduction_bottom_at": "zone-boundary point k = (0, 0, 1)", "valence_spin_splitting_meV": 0, "valence_spin_splitting_coefficient_α_eV_Å": 0, "conduction_spin_splitting_meV": 0, "conduction_spin_splitting_coefficient_α_eV_Å": 0}, "structure": {"cell": {"a": 6.04, "b": 6.11, "c": 8.597}, "sites": [["Li", "4e", 0, 0.25, 0.6328], ["Pt", "4a", 0, 0, 0], ["Rh", "4c", 0.25, 0.25, 0.25], ["O", "8h", 0, 0.0247, 0.2353], ["O", "8i", 0.2215, 0.25, 0.0119]], "relaxed_in": "r²SCAN", "starting_structure": "a calculated one from the Alexandria database"}, "ground_state": {"method": "r²SCAN", "program": "dft", "energy_above_hull_meV_per_atom": 0, "magnetic_order": "none"}, "notes_on_the_results": {"notes": ["Without the coupling, the valence edge at the zone-boundary point k = (0, 0, 1) has three levels within 224 meV. With it, the second pair of levels there lies 131 meV lower than the first, and the third 324 meV lower. The closest fit to one threefold level has a split-off energy of 213 meV. That doesn't count as a value, since without the coupling another level lies 523 meV lower, and the coupling here may be strong enough to mingle the two.", "Without the coupling, the conduction edge isn't a threefold level that lies clear of the other bands, so it gets no split-off energy."]}, "run_times": {"this_property": ["r²SCAN+SOC single point with band energies (14 atoms, 4×4×4 k-mesh, with a search for the band edges over many further k-points): 5 s on 16 vCPUs (AMD EPYC)."]}}